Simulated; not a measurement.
{"formula": "SrMn(SeO4)2", "space_group": "R-3", "property": "electric field gradients and quadrupole couplings", "method": {"name": "r²SCAN+U (U = 1.7 eV on Mn)", "program": "dft", "known_error": "In our tests on 74 crystals, none a known magnet or with a U, 83 quadrupole couplings lay typically 10% from the measured ones, but small ones can be far off, and in four salts with nearly degenerate d orbitals Fe's Mössbauer splittings were mostly 1.6 to 3 times too large."}, "notes": ["The gradients are for atoms at rest. Vzz is the tensor's principal value of largest size. A coupling is the size of eQVzz/h, for the isotope's tabulated quadrupole moment Q (Stone, IAEA, INDC(NDS)-0833, 2021). A site's number counts its element's sites in the structure's order.", "The gradients are those of the magnetic state, whose order, uneven filling of the orbitals or slight distortion can give a site a gradient or an asymmetry that the structure's symmetry forbids. Where it makes a site's atoms differ, the largest is given. An NQR line leaves out the hyperfine field of that order, which would split it.", "The remaining notes are on the crystal's structure and ground state.", "In our tests on oxides of divalent Mn or Ni, the gap in r²SCAN with a U was mostly too narrow, by up to 1.8 eV.", "r²SCAN+U can choose the wrong magnetic order, or give one to a crystal that really has none."], "caution": "The crystal's structure or ground state is in some doubt; see the notes after the results.", "values": {"sites": {"Sr": {"Vzz_1e21_V_per_m2": -0.118, "asymmetry": 0.0, "isotope": "87Sr", "quadrupole_coupling_size_MHz": 0.868, "highest_NQR_line_MHz": 0.145}, "Mn": {"Vzz_1e21_V_per_m2": -1.05, "asymmetry": 0.0, "Vzz_axis": "along c", "isotope": "55Mn", "quadrupole_coupling_size_MHz": 8.39, "highest_NQR_line_MHz": 2.52}, "Se": {"Vzz_1e21_V_per_m2": -1.2, "asymmetry": 0.0}, "O1": {"Vzz_1e21_V_per_m2": 16.3, "asymmetry": 0.0, "isotope": "17O", "quadrupole_coupling_size_MHz": 10.1, "highest_NQR_line_MHz": 3.03}, "O2": {"Vzz_1e21_V_per_m2": 17.1, "asymmetry": 0.25, "isotope": "17O", "quadrupole_coupling_size_MHz": 10.6, "highest_NQR_line_MHz": 3.13}}}, "structure": {"cell": {"a": 5.021, "c": 21.846}, "sites": [["Sr", "3a", 0, 0, 0], ["Mn", "3b", 0, 0, 0.5], ["Se", "6c", 0, 0, 0.2483], ["O", "6c", 0, 0, 0.3237], ["O", "18f", 0.009, 0.3188, 0.7735]], "relaxed_in": "r²SCAN+U (U = 1.7 eV on Mn)", "starting_structure": "a calculated one from the Alexandria database"}, "ground_state": {"method": "r²SCAN+U", "program": "dft", "energy_above_hull_meV_per_atom": 81, "magnetic_order": "ferromagnetic", "kind_of_order_is_decided_in_this_method": false}, "notes_on_the_results": {"notes": ["By Löwdin's projections, Mn's d orbitals hold 5.18 electrons, and dxy + dx²−y² − (dxz + dyz)/2 − dz² is −0.01, with z along the axis of Vzz. These counts move charge from anions to cations, so they compare only between sites with like neighbours, and to about 0.03 electron. A positive imbalance makes Vzz more positive, but uneven p orbitals, which aren't counted, often outweigh it.", "The remaining notes are on the crystal's structure and ground state.", "The magnetic order is undecided, since the lowest states are too close to rank with confidence.", "The gap depends on the order: in r²SCAN+U and on the same k-points, another state, with opposed spins and no net moment, has a gap that is 0.12 eV wider."]}, "run_times": {"this_property": ["r²SCAN+U single point with electric field gradients (12 atoms, 256 k-points, spin-polarised): 13 s on 16 vCPUs (AMD EPYC).", "r²SCAN+U single point (12 atoms, 256 k-points, spin-polarised): 15 s on 16 vCPUs (AMD EPYC).", "Together these used 7.5 vCPU-minutes."]}}